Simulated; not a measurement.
{"material": "amorphous Y₀.₇Al₀.₃O₁.₀₉N₀.₂₇ on monolayer WS₂", "family": "amorphous insulators on monolayer channels", "design": {"channel": "WS2", "host": "Y", "guest": "Al", "share": 0.3, "nitrogen": 0.2}, "what": "one periodic stack of amorphous Y₀.₇Al₀.₃O₁.₀₉N₀.₂₇ and monolayer WS₂, with two interfaces", "formula": "Al15W12Y35H8N14O58S24", "method": "A stack is periodic, with one perfect trigonal prismatic sheet of 12 formula units between the two faces of a film of the insulator. The film was melted and quenched alone by the learned potential PET-MAD, with every mass set to 25 u, and four hydrogens on each face, which extra anions balance (two H₂O in an oxide). Restraints kept it within 21 Å, the anions apart, and each hydrogen on an anion near its face. That potential, with D3's dispersion, laid the sheet on the film and set the stack's height. Then r²SCAN+rVV10 relaxed its atoms for up to about eight steps at Γ, and r²SCAN at one other k-point lined up the sheet and the film's middle by the potentials at their atoms. The insulator's edges are medians over 6 cells of the glass alone, which PET-MAD quenched and r²SCAN relaxed. They are from PBE0 with 1/ε∞ of exact exchange, in one snapshot of PET-MAD's zero-point and 300 K vibrations. The sheet is cut from the 2H crystal, as r²SCAN+rVV10 relaxes that. Its edges are the free sheet's in HSE06, each moved as spin–orbit coupling moves r²SCAN's. The code is our DFT code, but for the crystal, the spin–orbit shifts and the glass's ε∞, which are VASP's.", "check_against_measurements": {"summary": "This method failed its check, against 20 barriers for holes by photoemission on MoS₂ and WS₂ of one or more layers. A change of insulator was 1.31 eV off (root mean square), where 0.5 was allowed and predicting no change gives 1.28. The values were 1.0 eV off, and the worst, one each of TiO₂ and ZnO, 2.5 eV. Three changes of channel on silica were 0.95 eV off, against 0.57. Six conduction edges by internal photoemission were from 0.4 eV too low to 1.4 eV too high. These figures are from before hydrogen was tethered to the anions in the melt. The channel's gap, which the barrier for electrons subtracts, is unchecked, as are the density, the permittivity and the bonds.", "properties": {}}, "caveats": ["The barriers rest on the dipoles of the film's faces, which the potential and the assumed amount of hydrogen set, and the standard errors leave that out. The potential feels no long-range field, and nothing keeps a film unpolarised. So a stack's barriers are for the film's middle, between faces whose own can differ by 2 eV. An insulator that is grown on a sheet may meet it quite differently, and its screening of the sheet's gap isn't included.", "A stack has a gap if r²SCAN gives it over 0.3 eV at its one k-point. The others are averaged in, and the mean is unsound if they are the majority.", "By our own rule, a cell is partly crystallised if its cations' strongest Bragg peak is over half a perfect crystal's. Glassy ones have 0.15 to 0.4 of it, and some lie between.", "The hybrid's gaps of these glasses can miss those of real films by about 2 eV either way. Silica's is 9.9 eV against a measured 8.9 (Afanas'ev and Stesmans, 2000).", "The quick quench leaves defects in some films, such as molecules of water, or silicon with under four anions."], "against_photoemission": "This very pair wasn't compared. In the check's Y₂O₃ on monolayer WS₂, the barrier for holes is 1.40 eV below one group's measured value. Nitrogen moves the valence edge, and this design may miss by another amount.", "this_stack": {"electron_barrier_ev": 2.778, "hole_barrier_ev": -0.408, "r2scan_gap_at_one_k_point_ev": 0.12}, "mean_of_all_stacks": {"electron_barrier_ev": 2.818, "hole_barrier_ev": -0.444, "percent_with_a_gap": 75.0}, "partly_crystallised": false, "strongest_bragg_peak_of_the_cations": 0.297, "closest_pair_across_without_hydrogen": {"atoms": "S–O", "angstrom": 2.98}, "hydrogens_on_no_anion": 0, "oxygens_with_two_or_more_hydrogens": 0, "quench_ps": 14.4, "structure_from_learned_potential": {"lattice_angstrom": [[10.97, 0.0, 0.0], [-5.485, 9.5, 0.0], [0.0, 0.0, 25.251]], "sites_fractional": [["W", 0.2009, 0.674, 0.0649], ["S", 0.8692, 0.3413, 0.0021], ["S", 0.8673, 0.3423, 0.1264], ["W", 0.3689, 0.0076, 0.0641], ["S", 0.0361, 0.6756, 0.0023], ["S", 0.0343, 0.6738, 0.1268], ["W", 0.2018, 0.1747, 0.0648], ["S", 0.8693, 0.8423, 0.0028], ["S", 0.8676, 0.8396, 0.1269], ["W", 0.3671, 0.5072, 0.0643], ["S", 0.0351, 0.1743, 0.0032], ["S", 0.0358, 0.1758, 0.127], ["W", 0.5351, 0.8406, 0.065], ["S", 0.2012, 0.508, 0.0026], ["S", 0.2018, 0.5083, 0.1268], ["W", 0.5353, 0.3417, 0.0632], ["S", 0.2014, 0.008, 0.0031], ["S", 0.2025, 0.0075, 0.1262], ["W", 0.7021, 0.6749, 0.0637], ["S", 0.3669, 0.3406, 0.0022], ["S", 0.3705, 0.3419, 0.1259], ["W", 0.8705, 0.0081, 0.0654], ["S", 0.534, 0.6748, 0.0023], ["S", 0.5339, 0.6722, 0.1259], ["W", 0.7024, 0.1765, 0.0641], ["S", 0.3695, 0.8397, 0.0032], ["S", 0.3691, 0.8412, 0.1267], ["W", 0.8693, 0.5084, 0.0637], ["S", 0.5347, 0.1737, 0.0017], ["S", 0.5357, 0.1764, 0.1246], ["W", 0.035, 0.8403, 0.0648], ["S", 0.7022, 0.5088, 0.0015], ["S", 0.7023, 0.5084, 0.1244], ["W", 0.0347, 0.3416, 0.0649], ["S", 0.7041, 0.008, 0.0046], ["S", 0.7027, 0.0102, 0.126], ["O", 0.7457, 0.5027, 0.5356], ["Al", 0.7617, 0.0031, 0.2729], ["Y", 0.5232, 0.3769, 0.5063], ["Y", 0.8956, 0.0905, 0.3813], ["N", 0.1735, 0.4709, 0.4407], ["Y", 0.6261, 0.7605, 0.379], ["O", 0.3149, 0.8238, 0.6717], ["N", 0.5955, 0.8805, 0.5424], ["O", 0.6552, 0.8432, 0.2312], ["O", 0.3624, 0.777, 0.4669], ["Y", 0.3818, 0.6891, 0.2564], ["N", 0.2326, 0.8412, 0.8859], ["O", 0.608, 0.5842, 0.33], ["Y", 0.2517, 0.9815, 0.6727], ["N", 0.9949, 0.5965, 0.6647], ["Y", 0.0048, 0.0637, 0.616], ["N", 0.1577, 0.2919, 0.6061], ["O", 0.821, 0.8494, 0.5784], ["Y", 0.0264, 0.3826, 0.7896], ["O", 0.6416, 0.469, 0.2359], ["O", 0.6965, 0.7254, 0.4631], ["O", 0.6543, 0.0252, 0.7393], ["Y", 0.0323, 0.6374, 0.298], ["O", 0.0044, 0.9561, 0.3873], ["Y", 0.8358, 0.6224, 0.4616], ["O", 0.6956, 0.9606, 0.4243], ["Y", 0.811, 0.9503, 0.4988], ["O", 0.4302, 0.592, 0.4097], ["O", 0.1091, 0.7348, 0.3861], ["Al", 0.1381, 0.9077, 0.3948], ["N", 0.4556, 0.4161, 0.6641], ["Y", 0.3526, 0.5091, 0.7807], ["Al", 0.1513, 0.689, 0.7083], ["O", 0.5592, 0.6675, 0.7356], ["O", 0.3209, 0.3154, 0.4572], ["O", 0.5403, 0.294, 0.3287], ["Al", 0.6658, 0.681, 0.795], ["N", 0.2565, 0.3005, 0.3453], ["O", 0.8372, 0.8316, 0.7736], ["O", 0.8058, 0.3311, 0.8099], ["O", 0.5211, 0.1868, 0.8207], ["Y", 0.4583, 0.0158, 0.3126], ["N", 0.2043, 0.5809, 0.566], ["N", 0.4963, 0.1421, 0.6475], ["O", 0.4694, 0.8073, 0.3312], ["O", 0.13, 0.0366, 0.8085], ["Al", 0.4946, 0.2827, 0.6894], ["O", 0.579, 0.1967, 0.5211], ["Al", 0.649, 0.4597, 0.3575], ["O", 0.3646, 0.2183, 0.5661], ["O", 0.201, 0.5826, 0.3116], ["Al", 0.9834, 0.367, 0.4282], ["O", 0.2055, 0.1666, 0.2368], ["Al", 0.658, 0.3547, 0.7973], ["O", 0.4279, 0.8821, 0.8023], ["O", 0.2455, 0.0059, 0.3382], ["Al", 0.4632, 0.1309, 0.5778], ["O", 0.6764, 0.0991, 0.2809], ["O", 0.9708, 0.7908, 0.2663], ["O", 0.7462, 0.6527, 0.6611], ["O", 0.8901, 0.1333, 0.8182], ["O", 0.6618, 0.3393, 0.7217], ["Y", 0.1027, 0.3566, 0.2872], ["N", 0.2295, 0.5793, 0.7278], ["Y", 0.3843, 0.7405, 0.872], ["O", 0.8146, 0.5185, 0.329], ["Y", 0.466, 0.809, 0.726], ["Y", 0.3749, 0.7846, 0.5922], ["Y", 0.4124, 0.3451, 0.2676], ["N", 0.6881, 0.5308, 0.7965], ["Y", 0.7259, 0.1991, 0.6713], ["N", 0.9105, 0.2117, 0.4752], ["Y", 0.8105, 0.3231, 0.5261], ["Al", 0.019, 0.8957, 0.7656], ["Y", 0.3725, 0.1955, 0.3933], ["N", 0.0156, 0.7506, 0.5131], ["O", 0.2227, 0.5363, 0.8396], ["O", 0.3244, 0.4795, 0.2444], ["Al", 0.287, 0.4107, 0.4054], ["O", 0.9532, 0.4373, 0.255], ["Y", 0.8268, 0.5776, 0.7208], ["Y", 0.8585, 0.0423, 0.7341], ["O", 0.1768, 0.3005, 0.7756], ["Y", 0.9062, 0.6946, 0.5947], ["O", 0.0954, 0.9245, 0.6129], ["Y", 0.1693, 0.9745, 0.5252], ["O", 0.5349, 0.7386, 0.6409], ["O", 0.9578, 0.3049, 0.3628], ["O", 0.0378, 0.0744, 0.5276], ["O", 0.3435, 0.1657, 0.7321], ["O", 0.4286, 0.4842, 0.5495], ["O", 0.251, 0.0084, 0.446], ["Y", 0.081, 0.4382, 0.6411], ["Y", 0.3092, 0.9907, 0.8142], ["Y", 0.2879, 0.682, 0.3863], ["O", 0.6192, 0.4298, 0.4258], ["O", 0.9451, 0.1231, 0.2793], ["Y", 0.5253, 0.9982, 0.4689], ["Y", 0.6562, 0.0916, 0.8236], ["Al", 0.6824, 0.8682, 0.604], ["O", 0.4952, 0.071, 0.3951], ["O", 0.923, 0.4742, 0.4592], ["Y", 0.1378, 0.6393, 0.4943], ["O", 0.0575, 0.0368, 0.711], ["Y", 0.7446, 0.6811, 0.2618], ["Al", 0.1915, 0.1623, 0.756], ["Y", 0.7262, 0.3321, 0.2657], ["Al", 0.3468, 0.3578, 0.6043], ["O", 0.9359, 0.2667, 0.7126], ["O", 0.578, 0.9559, 0.8937], ["O", 0.3541, 0.9561, 0.5561], ["N", 0.1271, 0.8224, 0.7471], ["O", 0.8636, 0.3071, 0.605], ["Y", 0.0673, 0.0072, 0.2957], ["O", 0.5317, 0.6846, 0.8335], ["Y", 0.1442, 0.3074, 0.5147], ["Al", 0.5686, 0.6052, 0.6706], ["O", 0.7797, 0.8923, 0.3199], ["O", 0.7853, 0.0136, 0.6479], ["Y", 0.4738, 0.6597, 0.4966], ["O", 0.2776, 0.8236, 0.2553], ["O", 0.472, 0.1635, 0.2439], ["H", 0.1885, 0.1498, 0.1995], ["H", 0.2574, 0.8661, 0.2257], ["H", 0.6522, 0.8612, 0.1938], ["H", 0.4517, 0.127, 0.2084], ["H", 0.2396, 0.8854, 0.9221], ["H", 0.628, 0.9769, 0.927], ["H", 0.9424, 0.1011, 0.839], ["H", 0.1288, 0.7665, 0.8825]]}, "structure_after_r2scan": {"lattice_angstrom": [[10.97, 0.0, 0.0], [-5.485, 9.5, 0.0], [0.0, 0.0, 25.251]], "sites_fractional": [["W", 0.2496, 0.6728, 0.0633], ["S", 0.9171, 0.3406, 0.9999], ["S", 0.9173, 0.3403, 0.1247], ["W", 0.4182, 0.0072, 0.0636], ["S", 0.0837, 0.6739, 0.0011], ["S", 0.0827, 0.6721, 0.1257], ["W", 0.2512, 0.1748, 0.0637], ["S", 0.9182, 0.8398, 0.001], ["S", 0.9167, 0.8399, 0.1257], ["W", 0.4164, 0.5063, 0.0632], ["S", 0.0848, 0.1734, 0.0008], ["S", 0.0832, 0.1751, 0.1244], ["W", 0.5838, 0.8393, 0.0632], ["S", 0.2513, 0.508, 0.0004], ["S", 0.249, 0.5062, 0.1248], ["W", 0.5841, 0.3407, 0.0632], ["S", 0.2511, 0.0082, 0.0025], ["S", 0.251, 0.007, 0.1257], ["W", 0.7513, 0.6731, 0.0629], ["S", 0.4171, 0.3402, 0.0011], ["S", 0.4176, 0.3409, 0.1258], ["W", 0.9182, 0.0065, 0.063], ["S", 0.5838, 0.6729, 0.0009], ["S", 0.5836, 0.6715, 0.1251], ["W", 0.751, 0.1747, 0.0623], ["S", 0.4164, 0.839, 0.0016], ["S", 0.4173, 0.8388, 0.1258], ["W", 0.9172, 0.5066, 0.0626], ["S", 0.583, 0.1736, 0.0008], ["S", 0.5864, 0.175, 0.1252], ["W", 0.0836, 0.8396, 0.0637], ["S", 0.7501, 0.5065, 0.0005], ["S", 0.7523, 0.5068, 0.1248], ["W", 0.0835, 0.3408, 0.0622], ["S", 0.7517, 0.0065, 0.0015], ["S", 0.7521, 0.0089, 0.1244], ["O", 0.7316, 0.5023, 0.5355], ["Al", 0.7608, 0.0161, 0.2724], ["Y", 0.5091, 0.3772, 0.5069], ["Y", 0.8842, 0.0932, 0.3916], ["N", 0.158, 0.4702, 0.4387], ["Y", 0.6138, 0.7677, 0.3791], ["O", 0.2993, 0.8222, 0.6723], ["N", 0.5775, 0.877, 0.5435], ["O", 0.6495, 0.8438, 0.235], ["O", 0.3466, 0.7747, 0.4666], ["Y", 0.3684, 0.6846, 0.2593], ["N", 0.2302, 0.8482, 0.8875], ["O", 0.5908, 0.5909, 0.3283], ["Y", 0.2357, 0.9805, 0.6728], ["N", 0.9807, 0.5967, 0.6649], ["Y", 0.9884, 0.0631, 0.616], ["N", 0.1427, 0.2907, 0.6067], ["O", 0.8033, 0.8466, 0.58], ["Y", 0.0165, 0.3855, 0.7894], ["O", 0.6248, 0.4697, 0.2322], ["O", 0.681, 0.7244, 0.4635], ["O", 0.6425, 0.0269, 0.7403], ["Y", 0.0191, 0.6429, 0.2993], ["O", 0.994, 0.9537, 0.392], ["Y", 0.8214, 0.6245, 0.4617], ["O", 0.6747, 0.9573, 0.428], ["Y", 0.7911, 0.943, 0.5014], ["O", 0.4175, 0.5914, 0.4086], ["O", 0.0951, 0.733, 0.3864], ["Al", 0.1287, 0.9071, 0.3966], ["N", 0.44, 0.414, 0.665], ["Y", 0.3404, 0.5086, 0.7802], ["Al", 0.1369, 0.6877, 0.709], ["O", 0.5467, 0.6678, 0.7361], ["O", 0.3063, 0.314, 0.4565], ["O", 0.5265, 0.3012, 0.3278], ["Al", 0.6539, 0.6816, 0.7953], ["N", 0.2359, 0.2967, 0.3445], ["O", 0.8245, 0.8307, 0.7739], ["O", 0.7947, 0.3324, 0.8098], ["O", 0.5103, 0.1871, 0.8216], ["Y", 0.4492, 0.0157, 0.3127], ["N", 0.1834, 0.5764, 0.5653], ["N", 0.4816, 0.1411, 0.648], ["O", 0.4565, 0.8083, 0.3321], ["O", 0.1175, 0.0363, 0.8092], ["Al", 0.4806, 0.2817, 0.6901], ["O", 0.5641, 0.1966, 0.5217], ["Al", 0.6316, 0.4667, 0.3573], ["O", 0.3499, 0.2179, 0.5665], ["O", 0.1863, 0.584, 0.311], ["Al", 0.9674, 0.368, 0.4279], ["O", 0.2015, 0.1455, 0.234], ["Al", 0.6464, 0.355, 0.7974], ["O", 0.4181, 0.8848, 0.8021], ["O", 0.233, 0.0051, 0.339], ["Al", 0.4474, 0.1293, 0.5782], ["O", 0.6682, 0.1056, 0.2793], ["O", 0.9601, 0.7964, 0.2678], ["O", 0.7318, 0.6502, 0.6618], ["O", 0.8771, 0.1329, 0.8188], ["O", 0.6485, 0.3403, 0.7223], ["Y", 0.0791, 0.3561, 0.2886], ["N", 0.2132, 0.5777, 0.7296], ["Y", 0.3746, 0.7423, 0.8696], ["O", 0.7961, 0.5304, 0.3262], ["Y", 0.4539, 0.8103, 0.7254], ["Y", 0.3557, 0.7798, 0.5927], ["Y", 0.3913, 0.339, 0.2669], ["N", 0.6741, 0.5301, 0.7971], ["Y", 0.7111, 0.1986, 0.6723], ["N", 0.8967, 0.2121, 0.4744], ["Y", 0.7956, 0.324, 0.5267], ["Al", 0.0064, 0.8957, 0.7664], ["Y", 0.3611, 0.1953, 0.3933], ["N", 0.0012, 0.7532, 0.5126], ["O", 0.2133, 0.5363, 0.8408], ["O", 0.3001, 0.4709, 0.2428], ["Al", 0.2722, 0.4095, 0.4049], ["O", 0.9345, 0.4415, 0.256], ["Y", 0.8168, 0.5811, 0.722], ["Y", 0.8458, 0.043, 0.7343], ["O", 0.1638, 0.3004, 0.7759], ["Y", 0.8914, 0.6942, 0.5952], ["O", 0.0801, 0.9249, 0.6126], ["Y", 0.1541, 0.9767, 0.5253], ["O", 0.5173, 0.7348, 0.6419], ["O", 0.9367, 0.2983, 0.3625], ["O", 0.0209, 0.0741, 0.5281], ["O", 0.3307, 0.164, 0.7335], ["O", 0.4126, 0.4829, 0.5494], ["O", 0.2484, 0.0058, 0.4471], ["Y", 0.0634, 0.4344, 0.6416], ["Y", 0.2986, 0.9933, 0.8126], ["Y", 0.2726, 0.6789, 0.387], ["O", 0.6048, 0.4344, 0.4252], ["O", 0.943, 0.128, 0.262], ["Y", 0.5029, 0.9973, 0.4695], ["Y", 0.6462, 0.0935, 0.8242], ["Al", 0.6642, 0.8652, 0.6054], ["O", 0.489, 0.0777, 0.3937], ["O", 0.9073, 0.4748, 0.4585], ["Y", 0.1217, 0.6408, 0.4938], ["O", 0.0449, 0.0357, 0.7117], ["Y", 0.7334, 0.6767, 0.2625], ["Al", 0.1785, 0.1619, 0.7566], ["Y", 0.7079, 0.3341, 0.2663], ["Al", 0.332, 0.3574, 0.6049], ["O", 0.9237, 0.2662, 0.7125], ["O", 0.5778, 0.9542, 0.8948], ["O", 0.3383, 0.9541, 0.5562], ["N", 0.1129, 0.8207, 0.7479], ["O", 0.8471, 0.3032, 0.605], ["Y", 0.0515, 0.0115, 0.2988], ["O", 0.5213, 0.6852, 0.8342], ["Y", 0.1297, 0.3084, 0.515], ["Al", 0.5544, 0.6031, 0.6714], ["O", 0.7833, 0.9218, 0.3249], ["O", 0.7678, 0.011, 0.6489], ["Y", 0.4579, 0.6584, 0.4959], ["O", 0.2742, 0.8255, 0.253], ["O", 0.4603, 0.1643, 0.2434], ["H", 0.1398, 0.1622, 0.2118], ["H", 0.2484, 0.8715, 0.2264], ["H", 0.6463, 0.8569, 0.1973], ["H", 0.4123, 0.1194, 0.2112], ["H", 0.2435, 0.9032, 0.9214], ["H", 0.6456, 0.9573, 0.9197], ["H", 0.9307, 0.1004, 0.8387], ["H", 0.1251, 0.7771, 0.8864]]}, "definitions": "The barrier for holes is the channel's valence edge less the insulator's, and that for electrons is the insulator's conduction edge less the channel's. By our own rule, the glass's valence edge passes over one filled level for every 20 anions, which in oxides usually puts it 0.2 to 0.7 eV under the highest, and with nitrogen can put it further. Its conduction edge passes over up to as many empty levels that are spread over fewer than ten atoms.", "run_times": ["r²SCAN and HSE06 on the channel in our DFT code, 2 runs (3 to 12 atoms): 22 to 28 s each on 16 vCPUs (AMD EPYC, Intel Xeon).", "melt, quench and vibrations of the glass with PET-MAD, 6 runs (104 atoms): 1,314 to 2,002 s each on 4 vCPUs (AMD EPYC, Intel Xeon).", "r²SCAN relaxation of the glass in our DFT code, 6 runs (104 atoms): 103 to 409 s each on 16 vCPUs (AMD EPYC, Intel Xeon).", "levels of the glass in our DFT code, once with HSE06 and twice with dielectric-dependent PBE0, 6 runs (104 atoms): 169 to 601 s each on 16 vCPUs (AMD EPYC, Intel Xeon).", "melt and quench of the film with PET-MAD, 16 runs (130 atoms): 887 to 4,078 s each on 4 vCPUs (AMD EPYC, Intel Xeon).", "relaxation of the sheet on the film with PET-MAD and D3, 16 runs (166 atoms): 434 to 767 s each on 4 vCPUs (AMD EPYC).", "r²SCAN+rVV10 relaxation of the stack in our DFT code, 16 runs (166 atoms): 81 to 273 s each on 16 vCPUs (AMD EPYC, Intel Xeon)."]}